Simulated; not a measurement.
{"formula": "TaZn3", "space_group": "Pm-3m", "property": "optical response and colour of a metal", "method": {"name": "r²SCAN", "program": "dft", "known_error": "In our tests on 21 metals, its reflectance near 633 nm missed the measured one by 4 percentage points in the median, but by 19 to 28 in copper, TiN and AuAl₂, and in an earlier test by 38 in VN."}, "notes": ["The spectrum is that of independent particles, without local fields or spin–orbit coupling. The free electrons' damping isn't calculated, but taken as 0.1 eV. The transitions between bands are smeared by 0.1 eV, and their lifetimes, which would smooth peaks and dips, are left out.", "A reflectance is a flat surface's at normal incidence, and the colour is that of its mirror reflection in daylight. They and ε are means over polarisations. The film is free-standing and has that mean ε, and the sunlight is AM1.5G. The sphere is far smaller than the wavelength, and a value for a range is a mean over photon energy. The dip is the lowest clear local minimum from 390 to 750 nm, and its place is only rough.", "The lowest plasmon is taken as the first energy at which ε₁ rises through zero with an ε₂ under 2, or under 5 if that zero is sharp. The strongest peak of energy loss can lie far higher. Over 8 eV ε₁ often grazes zero, so the plasmon can be many eV wide, and another zero could have counted. Its energy hasn't been tested against measurement."], "values": {"unscreened_plasma_energy_of_free_electrons_eV": 4.84, "lowest_plasmon_eV": 15.5, "interband_onset_eV": null, "reflectance_percent": {"450 nm": 44, "550 nm": 38, "633 nm": 39, "650 nm": 41}, "permittivity_at_633_nm": {"ε1": 3.7, "ε2": 11}, "dip_in_reflectance": {"wavelength_nm": 580, "reflectance_percent": 37}, "interband_ε2": {"0.5 eV": 13, "0.75 eV": 18, "1 eV": 20, "1.25 eV": 18, "1.5 eV": 15, "2 eV": 11, "3 eV": 14, "5 eV": 11}, "colour_CIELAB": {"L*": 68, "a*": 2, "b*": -6, "C*": 6}, "sunlight_absorbed_by_an_opaque_piece_percent": 51, "daylight_through_a_10_nm_film_percent": 36, "absorption_of_a_small_sphere_in_water_um2_per_um3": {"400 to 700 nm": 13, "700 to 1350 nm": 8.1}, "mean_interband_ε2_from_800_to_2500_nm": 18}, "structure": {"cell": {"a": 3.887}, "sites": [["Ta", "1a", 0, 0, 0], ["Zn", "3c", 0, 0.5, 0.5]], "relaxed_in": "r²SCAN", "starting_structure": "a calculated one from the Materials Project"}, "ground_state": {"method": "r²SCAN", "program": "dft", "energy_above_hull_meV_per_atom": 14, "magnetic_order": "none"}, "notes_on_the_results": {"notes": ["The mean ε₁ first rises through zero at 1.44 eV, but with an ε₂ of 16 that is too damped to count as a plasmon. The lowest zero that is sharp, or has little loss, is the plasmon at 15.50 eV.", "Up to 8 eV, the mean ε₂ of the transitions between bands has local peaks of 21 at 1.0 eV, 15 at 2.7 eV, 16 at 6.1 eV and 9.5 at 7.6 eV. It is already over 1 at 0.3 eV, the lowest energy that is looked at, so no onset is given. A clear window, in which it stays under 1 just above the plasmon, is looked for only where the plasmon lies under 5 eV.", "Between 0.5 and 5 eV, a small sphere of it in water absorbs with its most prominent peak at 4.56 eV, where its cross-section for each volume is 36 μm² per μm³ and ε is 2.8 + 9.2i. The sphere's plasmon needs ε₁ near −3.5 and a small ε₂."]}, "run_times": {"this_property": ["r²SCAN single point with independent-particle optics (4 atoms, 11×11×11 k-mesh, 50 bands, k·p interpolation between the k-points): 20 s on 4 vCPUs (AMD EPYC)."]}}